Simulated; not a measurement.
{"formula": "SrCaGa4O8", "space_group": "Imm2", "property": "lattice thermal conductivity", "of": {"temperature_K": 300}, "method": {"name": "the phonons' Boltzmann equation with three-phonon, four-phonon and isotope scattering, and wave-like tunnelling between branches, on forces from r²SCAN", "program": "The DFT code, phono3py 4.13 and FourPhonon 1.3, with our own scripts for the force constants", "known_error": "In our test of r²SCAN near 300 K on 7 crystals with such strongly damped phonons, it was typically a factor of 1.4 from the measured value, and mostly too low."}, "notes": ["Sr and Ca are ordered here on sites with like surroundings, over which a real sample may mix them at random. The conductivity is the ordered model's. Scattering by disorder is left out, so the disordered alloy's may be several times lower, above all where it mixes unlike masses.", "The conductivity is a mean over directions, for the perfect lattice as it is at 0 K, whether or not that survives to this temperature.", "The force constants were fitted to the forces in 100 randomly displaced supercells, with Born charges found by perturbation theory with r²SCAN.", "The strongest bonds set the cubic forces' share, which says little of a loosely held atom.", "The carriers' medians are weighted by the heat that each mode carries, and that of the free path needn't be the product of the other two. These medians follow whichever modes still carry the heat, so more scattering can raise them.", "Branches are counted from the lowest at each wavevector.", "The phonons' mesh has 630 wavevectors, and a listed mode's share of the heat is that of all its equivalent wavevectors together. The modes nearest Γ also stand for the longer waves that the mesh misses, so their shares, and those of the lowest frequencies, depend on the mesh. The four-phonon rates are sampled at random, so the lifetime and share of a mode that is scattered mostly that way can be far off.", "Tunnelling between branches is in the conductivity, and is left out of the shares of the heat and of the medians.", "An element's sites are numbered in the order in which the structure lists them.", "Wavevectors q are in the reciprocal axes of the conventional cell. After ≡ comes the shortest equivalent one.", "The remaining notes are on the crystal's structure and ground state.", "The gap in r²SCAN is typically 20 to 30% too narrow, by our tests."], "caution": "Some of these results are doubtful; see the notes after them.", "values": {"conductivity_W_per_m_K": 1.6, "conductivity_by_axis_W_per_m_K": {"a": 1.7, "b": 1.5, "c": 1.7}, "isotopically_pure_conductivity_W_per_m_K": 1.6, "conductivity_in_100_nm_grains_W_per_m_K": 1.5, "conductivity_by_axis_within_one_100_nm_grain_W_per_m_K": {"a": 1.5, "b": 1.4, "c": 1.5}, "frequency_below_which_heat_is_carried_in_100_nm_grains_cm-1": {"50%": 73, "90%": 302}, "percent_of_heat_by_the_lowest_three_branches_in_100_nm_grains": 50, "lattice_thermal_diffusivity_mm2_per_s": 0.69, "isochoric_heat_capacity_MJ_per_m3_K": 2.36, "heat_carriers": {"median_free_path_nm": 5.6, "median_speed_km_per_s": 2.4, "median_lifetime_ps": 2.3, "percent_of_heat_capacity_that_carries_half_the_heat": 0.91}, "frequency_below_which_heat_is_carried_cm-1": {"50%": 57, "90%": 271}, "percent_of_heat_by_frequency_cm-1": {"0 to 100": 64, "100 to 200": 17, "200 to 300": 11, "300 to 400": 3, "400 to 500": 0, "500 to 600": 3, "over 600": 2}, "percent_of_heat_by_branch": {"1": 13, "2": 26, "3": 18, "4": 5, "5": 2, "6": 1, "7 to 42": 35}, "modes_that_carry_the_most_heat": [{"branch": 3, "at": "q = (0, 0, 1/9)", "equivalent_wavevectors": 2, "frequency_cm-1": 45, "speed_km_per_s": 6.0, "lifetime_ps": 14, "percent_of_heat": 6.2}, {"branch": 2, "at": "q = (1/7, 0, 1/9)", "equivalent_wavevectors": 4, "frequency_cm-1": 32, "speed_km_per_s": 3.2, "lifetime_ps": 16, "percent_of_heat": 3.2}, {"branch": 3, "at": "q = (1/7, 0, 0)", "equivalent_wavevectors": 2, "frequency_cm-1": 33, "speed_km_per_s": 5.5, "lifetime_ps": 10, "percent_of_heat": 2.9}, {"branch": 2, "at": "q = (1/7, 0, 0)", "equivalent_wavevectors": 2, "frequency_cm-1": 17, "speed_km_per_s": 2.8, "lifetime_ps": 36, "percent_of_heat": 2.7}, {"branch": 3, "at": "q = (0, 1/5, 1/9)", "equivalent_wavevectors": 4, "frequency_cm-1": 57, "speed_km_per_s": 4.9, "lifetime_ps": 4.3, "percent_of_heat": 2.2}, {"branch": 2, "at": "q = (0, 0, 1/9)", "equivalent_wavevectors": 2, "frequency_cm-1": 21, "speed_km_per_s": 2.8, "lifetime_ps": 22, "percent_of_heat": 2.1}, {"branch": 2, "at": "q = (1/7, 1/5, 1/9)", "equivalent_wavevectors": 8, "frequency_cm-1": 36, "speed_km_per_s": 2.8, "lifetime_ps": 7.3, "percent_of_heat": 2.0}, {"branch": 3, "at": "q = (0, 1/5, 0)", "equivalent_wavevectors": 2, "frequency_cm-1": 42, "speed_km_per_s": 5.2, "lifetime_ps": 5.1, "percent_of_heat": 1.8}], "heat_capacity_weighted_anharmonic_linewidth_percent_of_frequency": 5.5, "cubic_forces_at_classical_thermal_displacements_percent_of_harmonic": 17, "four_phonon_percent_of_heat_carrying_phonons_scattering": 21, "tunnelling_percent_of_conductivity": 33}, "structure": {"cell": {"a": 8.07, "b": 9.107, "c": 5.145}, "sites": [["Sr", "2a", 0, 0, 0], ["Ca", "2b", 0, 0.5, 0.4374], ["Ga", "8e", 0.2124, 0.333, 0.9683], ["O", "4c", 0.1871, 0, 0.5943], ["O", "4d", 0, 0.3252, 0.0955], ["O", "8e", 0.2104, 0.3398, 0.6103]], "relaxed_in": "r²SCAN", "starting_structure": "a calculated one, made by putting other elements into a structure from the Materials Project or the Crystallography Open Database and relaxing it with the learned potential PET-OMat"}, "ground_state": {"method": "r²SCAN", "program": "dft", "energy_above_hull_meV_per_atom": 12, "magnetic_order": "none"}, "notes_on_the_results": {"notes": ["The conductivity would be 26% higher without four-phonon scattering, and unchanged in the relaxation-time approximation.", "Our own correction for the longest sound waves, which phono3py's mesh samples poorly, gives 10% of the conductivity.", "The grains' walls are taken to scatter every phonon. The conductivity in grains includes 0.53 W/(m K) of tunnelling, which was calculated again with the walls' scattering added to the modes' widths. The values by axis within one grain include tunnelling.", "Tunnelling isn't calculated again for the mean values without four-phonon scattering and with one isotope of each element, but is held at 0.53 W/(m K).", "By the fitted force constants, the lowest optical mode at Γ is 65 cm⁻¹, moving the atoms mostly along b, with 63% of its kinetic energy on Sr and 22% on O (19% on O2); and the lowest mode of the waves that double the cell, at the zone-boundary point q = (0, 0, 1) ≡ (0, 1, 0), is 32 cm⁻¹, with 50% of its kinetic energy on O (37% on O1) and 39% on Ga. Under 40 cm⁻¹ the fit can be off by tens of cm⁻¹, and can hide a weak instability. A mode can be low because its atoms are heavy, so these shares needn't show which atom is held most loosely.", "At 300 K its phonons are strongly damped. Heat then also shifts their frequencies, which is left out, and can change the value by a third or more.", "A separate calculation of its harmonic spectrum, by frozen waves, found no imaginary mode at its own wavevectors."]}, "run_times": {"this_property": ["Drawing of randomly displaced supercells: 2 s on 4 vCPUs (Intel Xeon).", "r²SCAN single point, 48 runs: from 11 s (42 atoms, 4 k-points) to 21 s (42 atoms, 2×2×2 k-mesh) on 4 vCPUs (AMD EPYC), summing to 14 min.", "r²SCAN single point, 56 runs: from 8 s (42 atoms, 12 k-points) to 18 s (70 atoms, 12 k-points) on 16 vCPUs (AMD EPYC), summing to 10 min.", "r²SCAN DFPT permittivity and Born charges with their ground state (14 atoms, 45 k-points, further k-points of its own for the field's response): 14 s on 16 vCPUs (AMD EPYC).", "phono3py and FourPhonon, phonon Boltzmann transport with three-phonon scattering and randomly sampled four-phonon processes, after a fit of force constants to given forces (14 atoms, 630 three-phonon q-points): 7.2 min on 16 vCPUs (AMD EPYC).", "Together these used 5.6 vCPU-hours."]}}